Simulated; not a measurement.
{"film": "amorphous Ga–Zn oxide (Ga:Zn = 1:1)", "defect": "one added H", "method": "Plane-wave PAW DFT in VASP 6.6.1, with the potentials In_d, Ga_d_GW, Zn, O and H, at 450 eV, in a periodic amorphous cell of about 72 metal atoms, made self-consistent at the one k-point (¼, ¼, ¼). Each run begins with a rough one in PBEsol, which in a charged cell gives a BRMIX warning, as it starts from neutral atoms. Every run is a single point at a structure that r²SCAN relaxed in our DFT code, in a cell that a learned potential had quenched. A defect's structure is a minimum from a search about one site. It needn't be the lowest there, nor its charge the stable one. The cell has one defect for about 100 O, and a uniform background cancels any charge. Its O are matched to the perfect film's by the least movement, which also names any vacant site, and a distance from the defect is from the nearest of that site and its H. r²SCAN and LAK are meta-GGAs, and HSE06 is a screened hybrid. A quadrupole coupling, as NMR sees it, is C_Q = eQV_zz/h, where V_zz is the largest principal value in size of the electric field gradient at the nucleus, with the atoms at rest and no spin. η is that tensor's asymmetry, from 0 to 1, and near 1 the sign of C_Q means little. Q is 2.85783 for ²H, −25.58 for ¹⁷O, 772 for ¹¹⁵In, 107 for ⁷¹Ga and 122 for ⁶⁷Zn, in mb (Pyykkö, Mol. Phys. 116, 1328, 2018), the last good to 8%. The cores are frozen, so their polarisation is left out. The atoms described are any H, any hydroxyl's O, the nearest metal to any H on metal and, where electrons are trapped, the nearby metal or pair of metals whose spheres gain most s electrons in r²SCAN. Beside an H, those must also match the metals that hold the electrons in our DFT code. If that leaves no O or no metal, the most changed one is added, which is that within 4 Å whose 1s level the defect moves most, up or down. In, Ga and Zn count as bonded to O within 2.65, 2.35 and 2.5 Å, and to H within 2.45, 2.2 and 2.25, and H to O within 1.3.", "film's_making": "The film is modelled by 8 cubic, periodic and stoichiometric cells of 162 atoms, with no surface and no hydrogen of their own. A learned potential cooled each from a melt, at 10 K/ps from 1,900 to 700 K, at no pressure. r²SCAN relaxed the cells to zero pressure, though a cube keeps a shear stress of about 1 GPa, and aged them: it put a vacancy (neutral, and +2) or a proton at each O, or a hydride beside each metal atom, relaxed, undid that and relaxed again, and kept any form that was over 0.04 eV lower with no O–O or metal–metal bond. A wider search can still find lower ones. A sputtered or ALD film isn't made so, and its structure may differ.", "known_errors": "Against PySCF's r²SCAN with all electrons in 11 small molecules, the gradients at In, Ga and Zn were on average 10 to 12% too small with the usual potentials, and 2 to 4% with semicore ones, which free the next s and p shells. With either they were about 4% too small at O, and 3% too large at H. In four cells of amorphous InGaZnO₄, semicore potentials raised In's by 10%, Ga's by 9% and Zn's by 4%. No value here is corrected for that. In five defects' cells with the usual potentials, a cutoff of 600 eV or four k-points moved an element's in r²SCAN by under 1% on average. No larger cell was tried, and no second code has repeated a film.", "lab_check": "Against seven measured couplings of Zn, Ga and O in crystalline oxides and hydroxides, r²SCAN's median miss was 20%, which misses our bar of 15%, LAK's 20% and HSE06's 18%. r²SCAN's were 20 to 26% too small at three Ga, 43% at the one Zn, and up to 17% too large at three O. With semicore potentials, which we tried afterwards, its median miss was 18%. We found none at In or H, or in a film.", "series": "Quadrupole couplings: added H atoms in amorphous Ga–Zn oxide (Ga:Zn = 1:1)", "cell": {"name": "cell 5, site 85", "atoms_with_no_defect": "Ga36 Zn36 O90", "side_Å": 12.7, "film's_density_g/cm³": 5.17}, "charge": "+1", "hydrogen_is": "a hydroxyl", "atoms_within_4_Å_of_the_defect_or_described_below,_by_their_numbers_in_this_cell,_xyz_in_Å": "H 162: 0.00 0.00 0.00; O 146: -0.50 0.66 -0.59; O 85: 0.95 -1.13 0.65; Ga 34: -2.28 0.14 -0.23; Zn 54: 0.62 2.32 -0.46; Zn 64: 0.27 -0.37 -2.44; O 128: -1.99 -0.99 1.13; Ga 28: 2.56 -0.23 0.68; O 131: 2.22 1.53 0.28; O 72: -0.46 -2.01 -1.76; Ga 9: 1.05 -2.46 -0.69; O 87: 1.97 -1.30 -1.91; Zn 58: 0.74 -1.60 2.59; O 94: 0.77 1.35 -3.01; Ga 7: -1.72 -2.82 1.04; O 78: -3.19 -0.70 -1.54; Zn 45: -1.81 -0.85 3.10; O 109: -3.32 1.61 0.19; O 123: -0.62 3.68 0.20; O 104: 2.74 -0.53 2.51; O 118: -0.26 -3.76 0.39; O 125: -0.11 -0.23 3.83; O 122: -1.62 2.31 2.62; Ga 16: -2.24 -2.35 -2.16", "nuclei": [{"nucleus": "²H of atom 162", "is": "a hydroxyl's H", "neighbours_(and_how_many_O_each_metal_has)": "nearest O at 1.011 and 1.61 Å; its O has Ga at 1.89 Å (4 O), Zn at 2.01 Å (4 O), Zn at 2.25 Å (4 O)", "C_Q_MHz": {"r²SCAN": 0.167, "LAK": 0.164, "HSE06": 0.168}, "η": {"r²SCAN": 0.09, "LAK": 0.1, "HSE06": 0.09}}, {"nucleus": "¹⁷O of atom 146", "is": "a hydroxyl's O", "neighbours_(and_how_many_O_each_metal_has)": "Ga at 1.89 Å (4 O), Zn at 2.01 Å (4 O), Zn at 2.25 Å (4 O); H at 1.011 Å", "from_the_defect_Å": 1.01, "in_the_perfect_film": "Ga at 1.81 Å (4 O), Zn at 1.90 Å (4 O), Zn at 1.98 Å (4 O)", "moved_from_there_Å": 0.62, "in_the_perfect_film_in_r²SCAN": {"C_Q_MHz": 4.7, "η": 0.69}, "C_Q_MHz": {"r²SCAN": 4.32, "LAK": 4.31, "HSE06": 4.44}, "η": {"r²SCAN": 0.76, "LAK": 0.9, "HSE06": 0.72}}, {"nucleus": "⁶⁷Zn of atom 64", "is": "the most changed metal within 4 Å", "neighbours": "O at 1.88, 1.93, 2.01 and 2.25 Å; nearest metal Ga at 2.84 Å", "from_the_defect_Å": 2.48, "in_the_perfect_film": "O at 1.95, 1.98, 1.99 and 2.01 Å; nearest metal Ga at 2.85 Å", "moved_from_there_Å": 0.16, "in_the_perfect_film_in_r²SCAN": {"C_Q_MHz": 32.4, "η": 0.44}, "C_Q_MHz": {"r²SCAN": -37.2, "LAK": -37.2, "HSE06": -39.1}, "η": {"r²SCAN": 0.71, "LAK": 0.73, "HSE06": 0.68}}], "other_atoms_within_4_Å": {"columns": "the atom (and its neighbours), its distance from the defect in Å, C_Q in MHz in the perfect film in r²SCAN, the same here in r²SCAN, LAK and HSE06, and η here in r²SCAN", "rows": ["O 85 (Ga2Zn) 1.61 4.81 2.91 2.80 3.06 0.49", "Ga 34 (4 O) 2.30 15.8 12.9 13.0 13.6 0.95", "Zn 54 (4 O) 2.44 30.3 23.8 24.3 24.0 0.82", "O 128 (Ga2Zn) 2.50 4.92 4.45 4.12 4.64 0.75", "Ga 28 (4 O) 2.66 -17.8 -13.2 -13.2 -13.8 0.81", "O 131 (GaZn3, was GaZn2) 2.71 -3.87 -3.74 -3.54 -3.90 0.83", "O 72 (Ga2Zn) 2.71 5.06 5.21 4.86 5.38 0.38", "Ga 9 (5 O) 2.76 -17.2 -19.7 -20.0 -20.8 0.15", "O 87 (Ga2Zn) 3.04 4.59 4.42 4.07 4.59 0.65", "Zn 58 (5 O) 3.14 20.1 18.9 19.4 19.2 0.89", "O 94 (GaZn2, was Ga2Zn2) 3.39 2.60 4.53 4.35 4.61 0.61", "Ga 7 (4 O) 3.46 35.3 36.1 36.2 37.4 0.11", "O 78 (Ga2Zn) 3.61 4.33 4.54 4.22 4.70 0.36", "Zn 45 (4 O) 3.69 26.8 29.3 29.7 29.7 0.70", "O 109 (GaZn3) 3.70 1.24 1.14 1.08 1.18 0.89", "O 123 (GaZn3) 3.74 1.05 1.19 1.09 1.29 0.35", "O 104 (Ga2Zn2) 3.75 3.59 -3.61 -3.46 -3.75 0.96", "O 118 (Ga3Zn) 3.79 3.16 2.82 2.67 2.93 0.41", "O 125 (GaZn3) 3.84 3.78 3.68 3.42 3.85 0.30", "O 122 (GaZn2) 3.86 4.96 5.01 4.53 5.25 0.56", "Ga 16 (5 O) 3.90 -15.0 -13.9 -14.1 -14.4 0.68"]}, "run_times": ["r²SCAN ground state, with core levels and field gradients, in VASP, 2 runs (162 to 163 atoms): 321 to 818 s each on 16 vCPUs (AMD EPYC).", "LAK ground state, with core levels and field gradients, in VASP (163 atoms): 547 s on 16 vCPUs (AMD EPYC).", "HSE06 ground state, with core levels and field gradients, in VASP (163 atoms): 2,966 s on 16 vCPUs (Intel Xeon)."]}